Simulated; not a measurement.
{"material": "amorphous Ge₂₅Si₂₅Te₂₈Se₂₂", "family": "selector and phase-change alloys", "design": {"base": "Te", "second": "Se", "second_percent": 22, "third": "Ge", "third_percent": 25, "fourth": "Si", "fourth_percent": 25}, "nominal_atomic_percent": {"Ge": 25.0, "Se": 22.0, "Si": 25.0, "Te": 28.0}, "method": "One cell of this glass, which learned potentials quenched from the melt and DFT then relaxed. One cell's values scatter about the glass's. The melts were cooled under a load, which was chosen to bring six trial glasses near their measured densities. So fast a quench leaves more disorder than a real glass has, and the composition may really crystallise or unmix. VASP then calculated the cells in r²SCAN+rVV10 at one k-point, without spin. A cell counts as relaxed if no force is over 0.15 eV/Å. A learned potential proposes how the ions follow a strain or a field, and directions in which it slides are pinned. That can leave one cell's modulus a fifth too high. The moduli are Voigt's averages, an upper bound. Neighbours are counted within 0.4 Å of the sum of their covalent radii but not across four-membered rings, and their means are over the atoms. The mean bond length averages each kind of bond's median. The formation energy is from the elements' crystals and molecules, whose runs had their own cutoff and k-meshes, with no correction. The electrons' responses are plain r²SCAN's. The spectrum is of independent electrons on a finer mesh, with the empty bands raised by HSE06's shift. Tauc's line is fitted where α is 100,000 to 400,000 per cm. The index is at 1550 nm, from that spectrum alone. The index leaves out the defects' absorption, below the Tauc gap or under 0.25 eV in r²SCAN. A nearly gapless cell's index can be a fifth from the others'.", "check_against_measurements": {"summary": "Against measurements on chalcogenide films and glasses, this method's mean error, and its root-mean-square error in a change, were: density 3% low and 4% (32 cases, and 1 with no value); Young's modulus 14% low and 20% (32 cases); index 7% high and 11% (18 cases); dielectric constant κ 4% high and 24% (8 cases, and 2 with no value); Tauc gap 22% low and 29% (27 cases). Over amorphous materials of all sorts, they were 1% high and 2% for 50 bond lengths, and 1% high and 13% for 53 coordination numbers. Between like materials the Tauc gap did no better than predicting no change. There were too few cases to judge dielectric constant κ. No formation energy or thermal conductivity was compared.", "properties": {"density": {"bar": "met", "least_change_taken_as_resolved": "10%"}, "Young's modulus": {"bar": "missed, with an error in a change of 20%, against a bar of 13% and 44% for predicting no change", "least_change_taken_as_resolved": "22%"}, "refractive index": {"bar": "missed, with an error in a change of 11%, against a bar of 3.5% and 22% for predicting no change", "least_change_taken_as_resolved": "13%"}, "mean bond length": {"bar": "missed, with an error in a change of 2.7% among films, against a bar of 2% and 22% for predicting no change", "least_change_taken_as_resolved": "4%"}, "mean coordination number": {"bar": "missed, with an error in a change of 13% (15% among films), against a bar of 10% and 69% for predicting no change", "least_change_taken_as_resolved": "17%"}}, "failed": {"Tauc gap, between like materials": "an error in a change of 29%, against a bar of 9% and 24% for predicting no change"}}, "atoms_in_the_cell": {"Ge": 25, "Se": 22, "Si": 25, "Te": 28}, "density_g_per_cm3": 4.288, "youngs_modulus_gpa": 27.472, "mean_coordination": 3.0, "mean_bond_length_angstrom": 2.492, "formation_energy_ev_per_atom": -0.065, "bulk_modulus_gpa": 18.635, "shear_modulus_gpa": 10.951, "failures": [], "structure_from_the_learned_potential": {"cubic_cell_side_angstrom": 14.447, "positions_angstrom": {"Ge": [[11.201, 1.408, 13.005], [13.775, 11.55, 7.567], [7.547, 11.843, 13.406], [10.761, 11.852, 12.074], [7.969, 5.59, 9.46], [9.899, 9.465, 11.087], [11.215, 1.416, 1.116], [8.98, 7.829, 9.026], [2.878, 1.001, 3.667], [10.669, 5.034, 6.511], [2.504, 12.018, 2.992], [1.834, 9.711, 3.536], [5.103, 1.733, 0.739], [13.393, 8.073, 5.749], [4.899, 12.25, 2.443], [3.877, 4.479, 3.385], [1.509, 4.674, 8.983], [1.655, 3.384, 6.738], [5.221, 11.992, 0.036], [14.321, 13.144, 9.37], [4.54, 11.543, 6.525], [6.339, 13.737, 9.435], [13.241, 12.993, 5.539], [3.913, 14.105, 14.265], [8.404, 11.792, 6.854]], "Se": [[9.408, 2.023, 8.744], [6.432, 7.717, 0.876], [9.83, 6.734, 2.195], [7.023, 2.575, 11.441], [9.733, 3.226, 1.65], [8.433, 12.136, 9.408], [4.86, 11.741, 9.914], [8.53, 2.134, 5.13], [6.042, 6.142, 10.723], [0.368, 11.849, 11.369], [3.619, 14.168, 11.891], [3.147, 6.389, 8.105], [11.935, 10.309, 8.569], [0.454, 1.86, 12.415], [12.577, 0.342, 9.657], [1.344, 5.184, 4.954], [8.785, 11.009, 0.934], [8.149, 5.191, 13.78], [2.65, 6.768, 1.179], [9.678, 8.901, 5.373], [4.525, 7.208, 4.963], [4.661, 4.716, 13.642]], "Si": [[10.281, 7.413, 7.041], [12.426, 2.23, 4.487], [13.636, 6.015, 4.605], [13.101, 0.536, 11.853], [4.31, 8.365, 1.273], [13.671, 6.838, 2.414], [2.494, 6.988, 6.036], [2.228, 1.317, 11.03], [11.138, 4.871, 2.226], [13.011, 12.753, 12.418], [4.107, 8.954, 3.527], [11.685, 8.073, 2.28], [10.428, 0.888, 4.704], [11.74, 9.142, 4.362], [12.321, 8.169, 7.849], [6.502, 4.627, 12.324], [6.312, 5.431, 0.65], [11.859, 4.515, 4.465], [11.948, 9.131, 0.171], [6.759, 10.575, 9.851], [10.816, 11.156, 14.372], [1.152, 8.92, 5.72], [8.93, 3.421, 6.969], [0.954, 8.267, 1.759], [8.877, 3.481, 10.435]], "Te": [[13.159, 5.101, 0.675], [13.519, 1.575, 2.349], [3.963, 2.628, 5.627], [1.482, 10.1, 7.904], [10.723, 13.632, 6.575], [6.514, 4.214, 2.797], [9.349, 14.153, 12.372], [9.848, 14.125, 2.566], [12.695, 11.279, 3.599], [6.316, 13.614, 6.654], [12.661, 6.605, 9.782], [3.496, 3.338, 10.27], [12.623, 12.877, 0.463], [6.754, 8.904, 7.992], [0.01, 9.455, 14.201], [14.162, 1.617, 6.247], [2.443, 13.024, 5.39], [1.94, 0.18, 8.784], [2.755, 2.809, 1.502], [7.315, 9.421, 12.053], [10.992, 7.692, 12.772], [5.489, 0.265, 3.09], [5.955, 10.616, 4.185], [1.605, 13.513, 1.081], [3.576, 10.026, 13.99], [10.881, 3.8, 11.963], [6.814, 4.692, 7.3], [12.725, 4.44, 8.041]]}}, "structure_relaxed_by_dft": {"cubic_cell_side_angstrom": 14.472, "positions_angstrom": {"Ge": [[11.179, 1.43, 12.972], [13.8, 11.513, 7.542], [7.56, 11.847, 13.418], [10.724, 11.908, 12.172], [7.991, 5.604, 9.552], [9.835, 9.527, 11.12], [11.279, 1.382, 1.064], [9.007, 7.838, 9.113], [2.766, 1.005, 3.638], [10.732, 5.046, 6.561], [2.551, 12.022, 3.027], [1.8, 9.752, 3.569], [5.214, 1.736, 0.736], [13.421, 8.06, 5.809], [4.914, 12.263, 2.387], [3.96, 4.498, 3.396], [1.524, 4.645, 9.057], [1.688, 3.403, 6.758], [5.231, 12.042, 14.432], [14.334, 13.142, 9.328], [4.68, 11.555, 6.541], [6.452, 13.853, 9.346], [13.281, 12.974, 5.516], [3.919, 14.186, 14.275], [8.468, 11.885, 6.744]], "Se": [[9.401, 2.034, 8.776], [6.41, 7.749, 0.907], [9.828, 6.719, 2.179], [7.06, 2.579, 11.519], [9.782, 3.169, 1.7], [8.503, 12.2, 9.339], [4.915, 11.869, 9.812], [8.525, 2.152, 5.166], [6.018, 6.135, 10.761], [0.267, 11.813, 11.323], [3.412, 14.064, 11.928], [3.139, 6.343, 8.089], [11.978, 10.294, 8.633], [0.374, 1.999, 12.237], [12.568, 0.288, 9.618], [1.368, 5.147, 4.913], [8.77, 10.976, 0.946], [8.185, 5.228, 13.811], [2.611, 6.817, 1.198], [9.661, 8.851, 5.458], [4.543, 7.292, 5.028], [4.676, 4.72, 13.701]], "Si": [[10.321, 7.412, 7.133], [12.442, 2.267, 4.506], [13.682, 6.002, 4.65], [13.092, 0.582, 11.808], [4.283, 8.404, 1.312], [13.681, 6.85, 2.465], [2.487, 6.985, 6.028], [2.207, 1.295, 11.004], [11.141, 4.864, 2.25], [12.998, 12.824, 12.376], [4.092, 9.008, 3.564], [11.682, 8.057, 2.351], [10.432, 0.937, 4.693], [11.727, 9.105, 4.439], [12.367, 8.148, 7.923], [6.518, 4.648, 12.379], [6.342, 5.467, 0.666], [11.878, 4.543, 4.483], [11.942, 9.127, 0.251], [6.799, 10.669, 9.779], [10.812, 11.133, 14.449], [1.142, 8.919, 5.732], [8.977, 3.44, 6.997], [0.919, 8.3, 1.806], [8.887, 3.491, 10.479]], "Te": [[13.206, 5.064, 0.753], [13.546, 1.452, 2.421], [3.987, 2.614, 5.618], [1.498, 10.065, 7.921], [10.728, 13.691, 6.568], [6.603, 4.205, 2.794], [9.274, 14.14, 12.496], [9.859, 14.171, 2.553], [12.555, 11.27, 3.581], [6.375, 13.715, 6.555], [12.754, 6.561, 9.827], [3.568, 3.26, 10.256], [12.684, 12.876, 0.397], [6.813, 8.888, 8.028], [14.415, 9.383, 14.215], [14.16, 1.619, 6.261], [2.556, 13.059, 5.433], [1.939, 0.169, 8.751], [2.868, 2.837, 1.501], [7.248, 9.487, 12.009], [10.978, 7.787, 12.794], [5.42, 0.272, 3.107], [5.999, 10.653, 4.154], [1.638, 13.619, 1.197], [3.56, 10.061, 14.036], [10.918, 3.835, 11.952], [6.892, 4.788, 7.313], [12.889, 4.428, 8.007]]}}, "run_times": ["melt and quench on a learned NEP in LAMMPS, and an anneal on PET-MAD-S 1.6, 6 runs (100 atoms): 867 to 1,205 s each on 4 vCPUs (AMD EPYC).", "r²SCAN+rVV10 relaxation in VASP, 6 runs (100 atoms): 418 to 1,793 s each on 16 vCPUs (AMD EPYC, Intel Xeon).", "r²SCAN response to a field in VASP, 4 runs (100 atoms): 2,357 to 2,981 s each on 16 vCPUs (AMD EPYC, Intel Xeon).", "r²SCAN+rVV10 force constants in VASP, 4 runs (100 atoms): 427 to 634 s each on 16 vCPUs (AMD EPYC, Intel Xeon).", "r²SCAN+rVV10 elastic constants in VASP, 6 runs (100 atoms): 756 to 1,161 s each on 16 vCPUs (AMD EPYC, Intel Xeon).", "HSE06 levels in VASP, 4 runs (100 atoms): 121 to 192 s each on 16 vCPUs (AMD EPYC, Intel Xeon).", "r²SCAN optical spectrum in VASP, 4 runs (100 atoms): 297 to 700 s each on 16 vCPUs (AMD EPYC, Intel Xeon)."]}